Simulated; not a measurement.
{"formula": "Ge5Te4S", "space_group": "Imm2", "property": "point defect", "of": {"defect": "S vacancy"}, "method": {"name": "r²SCAN+rVV10 supercell at one k-point, searched from several starting structures in PBEsol, corrected for its size, and set against HSE06's band edges", "program": "VASP 6.6.1, with our DFT code for the band edges and the permittivity, and pydefect 0.10.1 for the correction", "known_error": "Seven anion vacancies' levels were 0.6 eV from measured ones on average; formation energies were 0.5 eV off for Schottky and Frenkel pairs, nearly all in halides, and a like calculation of neutral oxygen vacancies was 0.8 eV off."}, "caution": "Some of these results are doubtful; see the notes after them.", "structure": {"cell": {"a": 4.07, "b": 29.217, "c": 4.345}, "sites": [["Ge", "2a", 0, 0, 0], ["Ge", "4d", 0, 0.2, 0.0633], ["Ge", "4d", 0, 0.4055, 0.0676], ["Te", "4d", 0, 0.099, 0.1328], ["Te", "4d", 0, 0.3021, 0.1307], ["S", "2b", 0, 0.5, 0.1501]], "relaxed_in": "r²SCAN+rVV10", "starting_structure": "a calculated one from the Alexandria database"}, "values": {"host_band_gap_eV": 0.55, "stable_charges": [0, -1, -2], "further_charges_may_be_stable": true, "transition_levels": [{"charges": "0/-1", "above_valence_band_eV": 0.0, "below_conduction_band_eV": 0.55, "kind": "shallow acceptor"}, {"charges": "-1/-2", "above_valence_band_eV": 0.0, "below_conduction_band_eV": 0.55, "kind": "shallow acceptor"}], "formation_energy_with_fermi_level_at_valence_band_top_eV": {"0": 0.5, "-1": 0.5, "-2": 0.5}, "formation_energy_with_fermi_level_in_mid_gap_eV": null, "growth_for_these_energies": {"favours_the_defect": "most", "chemical_potentials_from_elements_at_0_K_eV": {"S": -0.6}, "in_equilibrium_with": ["the phases into which the crystal would decompose, in its place", "elemental Ge", "solid GeS₂ from the Materials Project"]}}, "ground_state": {"method": "r²SCAN+rVV10", "program": "our DFT code", "energy_above_hull_meV_per_atom": 73, "magnetic_order": "none"}, "notes_on_the_results": {"notes": ["Charges from +2 to −4 were calculated, in a supercell of 60 atoms whose images lie 9.6 Å apart. There, at one mean-value k-point, away from Γ, VASP relaxed 22 defect structures with PBEsol, and then, with r²SCAN+rVV10, the best at each charge that the defect held. A relaxation stops, often at its first step in the second functional, once it is predicted to gain under 4 meV more in the first or 8 meV in the second, and that gain is counted. One that runs out of steps may have up to 50 meV left. The size correction (after Kumagai and Oba) uses a static permittivity taken as 37 to over 200 by axis. In our DFT code's perturbation theory with r²SCAN a polar vibration is imaginary, at 72i cm⁻¹, perhaps only for want of k-points, and that vibration is taken as real and very soft. That functional gives this crystal a direct gap of only 0.47 eV, so the permittivity is a rough one, from a coarse k-mesh that avoids the points of high symmetry.", "Aligned by the mean electrostatic potential, HSE06's valence-band top lies 0.08 eV below r²SCAN+rVV10's, and its conduction-band bottom 0.14 eV above r²SCAN+rVV10's, whose gap is 0.33 eV with the supercell's settings. These values leave out spin–orbit coupling, which narrows the ground state's gap by 0.07 eV. Unless it is said below, a deep level stays put while those edges move, so its depth changes by that edge's shift.", "The level (0/−1) is shallow: no deeper state of its hole was found by a search that began in PBEsol, and a hydrogen-like model with a calculated band mass of 0.15 free-electron masses binds it by under 0.01 eV. The level (−1/−2) is shallow: no deeper state of its hole was found by a search that began in PBEsol, and a hydrogen-like model with a calculated band mass of 0.15 free-electron masses binds it by under 0.01 eV.", "At a charge of −2, one Ge atom nearby moves 3.3 Å, into the empty site, and then has 5 Ge at 2.57 to 3.03 Å. At a charge of −4, one Ge atom nearby moves 2.9 Å, into the empty site, and then has 5 Ge at 2.53 to 2.97 Å.", "These energies put the crystal 73 meV per atom above its competing phases of other formulas, so it is taken as level with them, which narrows the chemical potentials' range or fixes them.", "The following capture's numbers are only for information, and aren't settled, since the energy of one of its two charges isn't. At a charge of −3 the defect can capture a hole from the valence-band top, which frees 0.36 eV. The atoms then move, by 4.9 amu^½ Å in mass-weighted distance, and give 0.28 eV to phonons, so the emission peaks at 0.07 eV. Of that relaxation, 0.05 eV is the correction for the cell's size, mostly for the ions' polarisation beyond it. The motion and its forces are only those within the cell. By the forces that set off that motion, the phonons' mean energy is 10 meV, and so the Huang–Rhys factor is 27. That makes the band 0.13 eV wide at half its height in the cold, and 0.29 eV at 300 K. The two states' parabolas cross 0.00 eV up, which is the classical barrier to capture without light. Any error in HSE06's gap passes into these energies. This capture is at the level (−2/−3), 0.36 eV above the valence-band top and 0.19 eV below the conduction-band bottom. That isn't among the levels above, since the state at a charge of −3 misses being stable by 0.15 eV where it comes nearest. In that state, with one unpaired electron and 47% of the atoms' spin on two Ge, one Ge atom nearby moves 3.1 Å, into the empty site, and then has 5 Ge at 2.55 to 2.92 Å.", "At a charge of −4 the defect has more electrons than its kind usually holds. The extra electrons may be trapped on the host's atoms beside it, and no run shows whether they would be lower if trapped far away.", "A charge more negative than −2 would be unusual for this defect, and isn't counted. Whether a charge more negative than −2 is stable isn't known, since that turns on an energy that this method can't give.", "These numbers aren't settled, and are only for information. With the Fermi level at the valence-band top, the formation energy came out at 0.86 eV at a charge of −3 and 0.91 eV at −4. Counted from the valence-band top, the runs put the level (−2/−4) at 0.20 eV. In mid-gap the formation energy came out at −0.20 eV.", "With the Fermi level at the valence-band top, the formation energy is 1.69 eV at a charge of +2 and 1.99 eV at +1. By these runs those charges are never stable, and in a larger cell the defect may not keep them.", "With the Fermi level less than 0.30 eV below the conduction-band bottom its energy is below zero, so it would form until it had pushed the Fermi level back. No growth is in equilibrium with so unstable a crystal. Its own atoms' chemical potentials are on average 0.07 eV higher than those that are used, and one element's may be many times that, which would shift the formation energies, but not the levels.", "At a charge of −2 and −4 it has in effect become Ge on S's site beside a vacancy of Ge. No barrier to that change was calculated, so a plain vacancy may persist, with other levels. Only the nearest neighbours are listed, so longer bonds may be left out.", "The remaining notes are on the crystal's structure and ground state.", "In r²SCAN+rVV10, a gap as narrow as this crystal's is often half the real one, or less."]}, "run_times": {"this_property": ["Our DFT code, r²SCAN single point, 2 runs (10 atoms): 12 s (49 k-points) and 18 s (192 k-points) on 4 vCPUs (AMD EPYC).", "Our DFT code, r²SCAN single point with band energies (10 atoms, 120 k-points, bands at 128 k-points): 17 s on 16 vCPUs (AMD EPYC).", "Our DFT code, r²SCAN single point with band energies, 3 runs (10 atoms): from 21 s (120 k-points, bands at 48 k-points) to 24 s (120 k-points, bands at 63 k-points) on 4 vCPUs (AMD EPYC), summing to 66 s.", "Our DFT code, HSE06 single point with band energies (10 atoms, 81 k-points, bands at 6 k-points): 4.8 min on 16 vCPUs (AMD EPYC).", "Our DFT code, r²SCAN DFPT permittivity and Born charges with their ground state (10 atoms, 49 k-points): 3.5 min on 16 vCPUs (AMD EPYC).", "Our DFT code, r²SCAN DFPT Γ-point phonons with their ground state (10 atoms, 49 k-points): 18 min on 16 vCPUs (AMD EPYC).", "pydefect, finite-size charge corrections, 25 runs: 2 to 4 s each on 4 vCPUs (AMD EPYC), summing to 78 s.", "Its runs, timed or not, include those on the perfect crystal, and any on an element, but not those behind its hull of competing phases."]}}